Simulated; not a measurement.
{"material": "amorphous SiO₂/largely crystalline HfO₂ with an oxide layer of 75% Sr and 25% Li", "family": "dipole layers between amorphous silica and largely crystalline hafnia", "design": {"dopant": "Sr", "codopant": "Li", "share": 25}, "added_cations_1e14_per_cm2": {"Li": 1.81, "Sr": 5.44}, "method": "Learned potentials made this structure. NEP89 quenched the two films, and PET-MAD relaxed them, and then, with every mass set to 25 u, melted the middle of the stack at 5000 K, held it at 3200 K for 4.5 ps, cooled it to 1400 K in 9 ps and then to 100 K, and relaxed it. r²SCAN at 500 eV (PAW, Γ point, dipole correction) then relaxed it for up to 12 steps, towards 0.12 eV/Å. Atoms tagged 0 stayed where the potentials put them, and those tagged 2 moved as one body. The undoped stacks' and crystalline oxides' values were calculated beforehand in the DFT code, with the same PAW files. A threshold shift is the vacuum step of a blank, which is the same stack with a layer of HfO₂, less this stack's.", "check_against_measurements": "This method missed its check: for six elements, differences between mean shifts were 0.32 V off, where 0.25 was allowed and predicting no change gives 0.44. That supports a large change's direction, and not its size. The other quantities are unchecked. No measured shift was compared for Li. Measured with Sr alone, in other stacks: the most negative of five caps of unknown dose (Kirsch et al., Applied Physics Letters, 2008), whose shifts were 0.25 to 0.6 V in size (Sivasubramani et al., VLSI Symposium 2007).", "limits": "There is no silicon channel, gate metal or fixed charge, and the layer was put at the interface by hand. The potentials have no explicit long-range electrostatics. PET-MAD's energies favour large dipoles more than r²SCAN's do, so it probably exaggerates differences between layers. The slab's free faces can set its gap. The melt's height is fixed by an assumed volume for each oxide, which the added thickness mostly repeats.", "note": "This is one small glass. Its step scatters from glass to glass by 0.6 to 1.2 V, depending on the layer, so only the mean of many is a prediction. A state's shares are as the DFT code divides it among the atoms, and another division would give other shares.", "zero_of_the_shifts": "The blank only adds HfO₂ to HfO₂, which should shift nothing, yet its vacuum step lies 0.26 ± 0.05 V from that of the stack with no layer, for an unknown cause. So the zero of these shifts is unsure by about that much, and those from the blank were mostly more negative than the measured ones.", "threshold_shift_of_all_cells_V": {"mean": -1.219, "standard_error": 0.075, "cells": 128, "mean_from_the_stack_with_no_layer": -0.954}, "r2SCAN": {"vacuum_step_hafnia_less_silica_eV": -0.168, "slab_gap_eV": 3.978, "highest_filled_state_shares": {"O": 0.94, "Si": 0.0, "Hf": 0.05, "Sr": 0.0, "Li": 0.0}, "lowest_empty_state_shares": {"O": 0.66, "Si": 0.21, "Hf": 0.04, "Sr": 0.05, "Li": 0.03}, "threshold_shift_V": -0.716, "largest_force_left_eV_per_angstrom": 0.112, "dopants": {"Li": {"effective_coordination_number": 2.9, "oxygen_bond_angstrom": 1.908, "share_of_its_oxygens_on_Si": 1.0, "share_of_its_oxygens_on_Hf": 0.0}, "Sr": {"effective_coordination_number": 5.09, "oxygen_bond_angstrom": 2.525, "share_of_its_oxygens_on_Si": 0.54, "share_of_its_oxygens_on_Hf": 0.68}}, "Si_O_Si_bridges": 40, "oxygens_on_one_Si": 16, "O_O_bonds": 0}, "structure_from_the_learned_potentials": {"cell_angstrom": [10.5, 10.5, 28.0], "elements": "O Si O O O O Si O O O Si O O Si O O Si Si Si O O Si O O O Si Si O Si O O O Si O O Si Si O O Si O Si O Si O O O O Si Si O O Si O O Si O O Si O O O O O O O Si O O O Si O O O Hf O O O O O Hf O O Hf O O Hf O O O Hf O O O Hf O O O Hf O Hf O O O O O O O O O O O Hf O O Hf Hf Hf O O Hf O O Hf Hf Hf Hf Hf Hf Hf O O O Hf Hf Hf O O O O O O Hf O Sr O Li O O O O Sr Sr O Li Sr Sr Sr O", "tags": "010010001011001101110100101100110100100110001000000100100001011101101111112212221112112212212112212111222112122222112122222121222111111121111212111111111111111", "positions_angstrom": [[7.891, 5.193, 6.242], [9.372, 1.814, 10.534], [6.822, 0.282, 7.972], [1.609, 0.13, 7.922], [1.919, 2.171, 10.068], [0.536, 1.276, 5.8], [8.693, 3.921, 6.906], [8.406, 7.182, 7.943], [2.806, 6.079, 13.23], [0.491, 7.145, 7.835], [9.108, 4.593, 10.027], [7.917, 1.877, 9.752], [2.058, 3.404, 5.292], [9.74, 7.282, 8.882], [9.798, 6.057, 9.996], [6.655, 8.407, 9.717], [4.563, 2.6, 8.18], [2.296, 7.522, 13.889], [2.848, 4.469, 13.498], [7.792, 4.643, 10.981], [5.439, 8.671, 7.675], [8.38, 8.522, 15.578], [3.94, 5.146, 5.153], [1.858, 6.798, 5.562], [1.644, 8.462, 12.732], [4.308, 0.776, 5.852], [5.789, 7.476, 10.75], [5.824, 0.896, 12.408], [6.03, 9.64, 8.825], [7.02, 7.79, 5.769], [5.091, 2.037, 16.82], [4.928, 8.636, 11.62], [7.302, 1.797, 8.238], [9.998, 8.605, 9.699], [4.41, 7.724, 5.407], [0.564, 7.515, 6.239], [7.652, 5.56, 12.421], [9.622, 7.086, 5.611], [4.414, 2.258, 5.103], [2.8, 3.534, 10.36], [9.051, 6.03, 13.013], [1.221, 1.483, 8.724], [6.127, 2.892, 8.278], [3.434, 6.524, 5.889], [1.593, 3.98, 14.384], [3.928, 3.719, 7.226], [5.436, 10.142, 5.494], [4.317, 1.161, 7.443], [8.194, 6.815, 6.363], [3.628, 3.622, 5.637], [8.135, 2.38, 6.954], [3.624, 8.327, 14.463], [0.884, 2.815, 6.221], [3.536, 6.479, 7.499], [10.282, 1.101, 9.36], [1.424, 10.497, 6.3], [8.848, 4.271, 8.467], [2.868, 0.084, 5.564], [5.616, 8.594, 6.058], [9.964, 3.353, 10.629], [0.703, 9.109, 5.982], [6.805, 6.81, 11.778], [2.618, 4.973, 9.624], [5.364, 0.039, 10.008], [10.112, 3.799, 6.133], [4.2, 2.906, 9.741], [3.35, 6.428, 9.154], [1.507, 2.741, 7.737], [4.83, 6.414, 9.966], [6.716, 4.657, 13.33], [5.863, 10.042, 11.531], [2.604, 7.713, 9.69], [3.779, 8.007, 18.422], [9.429, 8.456, 18.823], [10.058, 0.578, 21.368], [8.31, 9.962, 21.081], [10.041, 0.542, 19.296], [6.558, 9.64, 22.892], [8.309, 7.238, 20.888], [8.306, 1.988, 20.881], [8.318, 6.815, 18.511], [6.311, 10.117, 14.653], [3.076, 3.752, 11.968], [4.807, 8.492, 22.47], [6.426, 3.331, 19.148], [7.132, 7.727, 14.906], [1.307, 8.494, 22.473], [1.306, 4.715, 21.083], [9.147, 1.173, 11.985], [4.807, 9.963, 21.078], [8.307, 3.239, 22.467], [6.54, 5.993, 19.254], [8.308, 4.713, 21.081], [6.813, 8.5, 18.736], [5.321, 8.414, 15.468], [3.058, 1.947, 22.837], [3.062, 7.198, 22.846], [10.451, 2.988, 18.615], [6.557, 5.827, 21.372], [3.354, 0.565, 19.167], [6.62, 0.889, 16.252], [8.071, 1.618, 17.567], [4.805, 4.715, 21.082], [6.554, 7.199, 22.84], [6.556, 1.947, 22.835], [2.884, 5.706, 19.306], [4.405, 4.371, 17.483], [4.804, 7.239, 20.886], [6.42, 0.498, 19.26], [4.805, 1.988, 20.881], [10.054, 1.946, 22.84], [1.307, 9.964, 21.08], [3.057, 0.578, 21.366], [1.304, 7.241, 20.891], [5.174, 9.85, 16.885], [1.368, 1.209, 18.372], [8.309, 8.491, 22.472], [2.781, 3.544, 16.23], [3.056, 9.64, 22.893], [1.304, 1.991, 20.883], [4.806, 3.239, 22.467], [10.059, 9.638, 22.896], [10.055, 7.196, 22.849], [8.338, 10.083, 18.682], [10.057, 5.829, 21.375], [1.229, 4.492, 18.846], [1.306, 3.242, 22.469], [6.559, 0.576, 21.365], [3.056, 5.83, 21.374], [7.761, 0.406, 13.429], [10.12, 5.817, 19.229], [1.8, 1.838, 16.398], [2.646, 2.994, 18.561], [8.348, 3.218, 18.685], [4.71, 6.19, 18.41], [4.714, 2.543, 18.72], [6.556, 4.388, 22.895], [5.286, 6.724, 16.563], [1.234, 7.415, 15.09], [1.51, 4.921, 16.936], [4.036, 3.988, 14.52], [10.056, 4.387, 22.897], [4.997, 9.471, 18.84], [3.055, 4.388, 22.897], [5.812, 3.146, 11.725], [8.041, 9.756, 16.651], [2.932, 8.383, 11.378], [8.282, 4.812, 17.486], [7.47, 1.91, 14.738], [1.244, 10.005, 17.454], [9.124, 9.44, 14.365], [6.245, 4.515, 15.699], [1.218, 10.062, 15.187], [7.366, 9.562, 11.918], [1.282, 8.769, 9.04], [9.681, 8.208, 12.065], [1.291, 7.916, 18.489], [10.233, 5.508, 15.239], [9.071, 7.358, 16.491]]}, "structure_after_r2SCAN": {"cell_angstrom": [10.5, 10.5, 28.0], "elements": "O Si O O O O Si O O O Si O O Si O O Si Si Si O O Si O O O Si Si O Si O O O Si O O Si Si O O Si O Si O Si O O O O Si Si O O Si O O Si O O Si O O O O O O O Si O O O Si O O O Hf O O O O O Hf O O Hf O O Hf O O O Hf O O O Hf O O O Hf O Hf O O O O O O O O O O O Hf O O Hf Hf Hf O O Hf O O Hf Hf Hf Hf Hf Hf Hf O O O Hf Hf Hf O O O O O O Hf O Sr O Li O O O O Sr Sr O Li Sr Sr Sr O", "tags": "010010001011001101110100101100110100100110001000000100100001011101101111112212221112112212212112212111222112122222112122222121222111111121111212111111111111111", "positions_angstrom": [[7.891, 5.193, 6.242], [9.362, 1.827, 10.526], [6.822, 0.282, 7.972], [1.609, 0.13, 7.922], [1.923, 2.159, 10.046], [0.536, 1.276, 5.8], [8.693, 3.921, 6.906], [8.406, 7.182, 7.943], [2.518, 6.129, 13.052], [0.491, 7.145, 7.835], [9.07, 4.607, 10.03], [7.93, 1.869, 9.732], [2.058, 3.404, 5.292], [9.74, 7.282, 8.882], [9.78, 6.066, 9.987], [6.637, 8.404, 9.707], [4.563, 2.6, 8.18], [2.065, 7.557, 13.794], [2.642, 4.534, 13.341], [7.74, 4.671, 10.96], [5.439, 8.671, 7.675], [8.166, 8.535, 15.348], [3.94, 5.146, 5.153], [1.858, 6.798, 5.562], [1.456, 8.562, 12.665], [4.308, 0.776, 5.852], [5.727, 7.507, 10.729], [5.546, 0.966, 12.299], [6.03, 9.64, 8.825], [7.02, 7.79, 5.769], [4.715, 2.101, 16.481], [4.835, 8.658, 11.574], [7.302, 1.797, 8.238], [9.972, 8.636, 9.65], [4.41, 7.724, 5.407], [0.564, 7.515, 6.239], [7.642, 5.617, 12.371], [9.622, 7.086, 5.611], [4.414, 2.258, 5.103], [2.763, 3.554, 10.264], [9.063, 6.122, 12.866], [1.221, 1.483, 8.724], [6.127, 2.892, 8.278], [3.434, 6.524, 5.889], [1.425, 3.961, 14.201], [3.928, 3.719, 7.226], [5.436, 10.142, 5.494], [4.317, 1.161, 7.443], [8.194, 6.815, 6.363], [3.628, 3.622, 5.637], [8.135, 2.38, 6.954], [3.462, 8.265, 14.294], [0.884, 2.815, 6.221], [3.536, 6.479, 7.499], [10.288, 1.105, 9.364], [1.424, 10.497, 6.3], [8.848, 4.271, 8.467], [2.868, 0.084, 5.564], [5.616, 8.594, 6.058], [9.937, 3.371, 10.634], [0.703, 9.109, 5.982], [6.732, 6.839, 11.762], [2.563, 4.982, 9.526], [5.21, 0.016, 9.906], [10.112, 3.799, 6.133], [4.191, 2.942, 9.731], [3.308, 6.441, 9.137], [1.507, 2.741, 7.737], [4.776, 6.426, 9.96], [6.799, 4.744, 13.384], [5.668, 10.119, 11.455], [2.554, 7.72, 9.672], [3.491, 8.03, 18.066], [9.152, 8.488, 18.523], [9.773, 0.609, 21.048], [8.025, 9.993, 20.761], [9.731, 0.593, 18.986], [6.274, 9.671, 22.573], [8.024, 7.269, 20.569], [8.021, 2.02, 20.562], [8.072, 6.818, 18.252], [6.112, 10.136, 14.42], [2.938, 3.805, 11.862], [4.522, 8.524, 22.15], [6.194, 3.382, 18.811], [6.968, 7.762, 14.584], [1.022, 8.525, 22.154], [1.022, 4.747, 20.764], [9.16, 1.164, 11.97], [4.522, 9.994, 20.759], [8.022, 3.27, 22.148], [6.297, 6.015, 18.959], [8.023, 4.744, 20.762], [6.499, 8.588, 18.559], [5.166, 8.416, 15.242], [2.774, 1.978, 22.518], [2.777, 7.229, 22.526], [10.22, 2.994, 18.26], [6.273, 5.858, 21.053], [3.053, 0.552, 18.873], [6.272, 0.918, 16.024], [7.79, 1.628, 17.251], [4.52, 4.746, 20.762], [6.269, 7.23, 22.521], [6.272, 1.978, 22.516], [2.613, 5.743, 19.004], [4.179, 4.43, 17.254], [4.519, 7.271, 20.566], [6.03, 0.63, 18.887], [4.52, 2.02, 20.562], [9.769, 1.977, 22.521], [1.022, 9.995, 20.761], [2.772, 0.609, 21.047], [1.019, 7.273, 20.572], [4.883, 9.885, 16.603], [1.094, 1.212, 18.083], [8.024, 8.523, 22.152], [2.632, 3.517, 16.02], [2.771, 9.671, 22.574], [1.019, 2.022, 20.564], [4.521, 3.27, 22.148], [9.774, 9.67, 22.577], [9.77, 7.228, 22.53], [8.045, 10.084, 18.408], [9.772, 5.86, 21.056], [0.999, 4.487, 18.569], [1.021, 3.273, 22.15], [6.274, 0.607, 21.046], [2.771, 5.861, 21.054], [7.624, 0.471, 13.308], [9.858, 5.827, 18.915], [1.575, 1.852, 16.135], [2.426, 3.002, 18.282], [8.129, 3.179, 18.413], [4.456, 6.234, 18.16], [4.504, 2.533, 18.466], [6.272, 4.419, 22.576], [5.21, 6.772, 16.373], [1.035, 7.435, 15.009], [1.34, 4.918, 16.684], [3.909, 4.072, 14.273], [9.772, 4.418, 22.578], [4.667, 9.5, 18.566], [2.77, 4.419, 22.578], [5.504, 3.278, 12.094], [7.687, 9.716, 16.413], [2.837, 8.353, 11.376], [8.084, 4.791, 17.219], [7.137, 1.983, 14.512], [0.917, 10.032, 17.148], [8.953, 9.521, 14.221], [6.106, 4.529, 15.647], [1.01, 10.212, 14.886], [7.217, 9.733, 11.757], [1.257, 8.826, 9.061], [9.54, 8.318, 11.976], [1.001, 7.859, 17.996], [10.013, 5.457, 15.084], [8.844, 7.361, 16.249]]}, "run_times": ["melt and quench of 2 cells with the learned potential PET-MAD, 64 runs (159 atoms): 2,457 to 6,247 s each on 4 vCPUs (AMD EPYC, Intel Xeon).", "r²SCAN relaxation, 128 runs (159 atoms): 148 to 805 s each on 16 vCPUs (AMD EPYC, Intel Xeon).", "HSE06 single point, 4 runs (159 atoms): 485 to 818 s each on 16 vCPUs (AMD EPYC, Intel Xeon)."]}